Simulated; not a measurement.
{"formula": "CaAl2O(BO3)2", "space_group": "R-3c", "property": "point defect", "of": {"defect": "Si on Al's site"}, "method": {"name": "HSE06 supercell at one k-point, with the atoms held where r²SCAN left them after a search in PBEsol, and corrected for its size", "program": "VASP 6.6.1, with our DFT code for the band gap and the permittivities, and pydefect 0.10.1 for the correction"}, "notes": ["Charges from +1 to −1 were calculated, in a supercell of 96 atoms whose images lie 9.6 Å apart. There, at one mean-value k-point, away from Γ, VASP relaxed twelve defect structures with PBEsol, and then, with r²SCAN, the best at each charge that the defect held. A relaxation stops, often at its first step in the second functional, once it is predicted to gain under 4 meV more in the first or 8 meV in the second, and that gain is counted. One that runs out of steps may have up to 50 meV left. The size correction (after Kumagai and Oba) uses a static permittivity of 4.1 to 6.3 by axis.", "Only the nearest neighbours are listed, so longer bonds may be left out.", "The remaining notes are on the crystal's structure and ground state.", "The gap in r²SCAN is typically 20 to 30% too narrow, by our tests."], "caution": "Some of these results are doubtful; see the notes after them.", "values": {"host_band_gap_eV": 6.59, "stable_charges": null, "transition_levels": [{"charges": "+1/-1", "above_valence_band_eV": null, "below_conduction_band_eV": null}]}, "structure": {"cell": {"a": 4.821, "c": 46.675}, "sites": [["Ca", "6b", 0, 0, 0], ["Al", "12c", 0, 0, 0.2141], ["B", "12c", 0, 0, 0.1343], ["O", "6a", 0, 0, 0.25], ["O", "36f", 0.0316, 0.4032, 0.0314]], "relaxed_in": "r²SCAN", "starting_structure": "a calculated one from the Materials Project"}, "ground_state": {"method": "r²SCAN", "program": "our DFT code", "energy_above_hull_meV_per_atom": 20, "magnetic_order": "none"}, "notes_on_the_results": {"notes": ["VASP then ran HSE06 on three of the defect's structures and on the perfect cell, with the atoms held. Those are the states that were stable in r²SCAN or might become so, and the hybrid hasn't tested any other charge. The valence-band top is the perfect cell's highest level, moved by r²SCAN's step from its k-point to the true top, and the gap of 6.6 eV is HSE06's by our DFT code.", "As the Fermi level rises through the gap, the defect's charge seems to go from +1 to −1. (+1/−1) isn't settled: at a charge of 0, the study in r²SCAN, with self-interaction taken out, traps its electron, and the hybrid binds it less than that study does, and by under 0.6 eV if at all, on a structure from that study. Whatever that state's energy, the charges +1 and −1 cross 5.76 eV above the valence-band top and 0.83 eV below the conduction-band bottom, so the donor level is at least that deep. The charge of −1 may not be stable at all, since the state at a charge of 0 may lie lower.", "Counting from the valence-band top, the study from r²SCAN's energies, in the same gap, has (+1/0) at 5.05 eV; (0/−1) unsettled at 6.28 eV. That study's energy at a charge of 0 isn't plain r²SCAN's, whose self-interaction tends to spread a carrier. The trapped electron's energy is taken from its orbital, as calculated in the same structure without that carrier.", "At a charge of +1, it has 4 O at 1.57 to 1.66 Å, where Al had 4 O at 1.68 to 1.78 Å. At a charge of −1, it has 3 O at 1.66 to 1.80 Å, where Al had 4 O at 1.68 to 1.78 Å (of which 1 O is now 3.51 Å away), and lies 1.4 Å off the site, and one O atom has moved 0.9 Å off its site.", "With self-interaction taken out, the study in r²SCAN traps an electron 1.54 eV from the conduction-band bottom, at a charge of 0. Methods can differ by half an eV or more on such a carrier, even on one structure.", "These further numbers aren't settled. A state at a charge of 0 isn't counted, since a carrier is bound less than in r²SCAN with its self-interaction taken out. If it is counted, then by HSE06's own states, at +1, 0 and −1, the metastable (+1/0) lies 0.46 eV below the conduction-band bottom.", "HSE06 often makes so wide a gap too narrow, by a few tenths of an eV or, in the widest, by over 2 eV, so levels may lie further from one edge or both than is given, and one just inside the true gap may be missed."], "on_the_method": {"known_error": "Twenty donors' levels were 0.13 eV from measured ones on average, but the eight deeper than 0.1 eV were 0.3 off and the worst 1.2."}}, "run_times": {"this_property": ["Our DFT code, r²SCAN single point (24 atoms, 49 k-points): 8 s on 4 vCPUs (Intel Xeon 6975P-C).", "Our DFT code, HSE06 single point (24 atoms, 16 k-points): 17 s on 16 vCPUs (AMD EPYC).", "Our DFT code, r²SCAN single point with band energies (24 atoms, 100 k-points, bands at 4 k-points): 10 s on 4 vCPUs (AMD EPYC).", "Our DFT code, r²SCAN DFPT Γ-point phonons, permittivity and Born charges with their ground state (24 atoms, 49 k-points, further k-points of its own for the field's response): 34 s on 16 vCPUs (AMD EPYC).", "pydefect, finite-size charge corrections, 19 runs: 2 to 4 s each on 4 vCPUs, summing to 54 s.", "Its runs, timed or not, include those on the perfect crystal, and the semilocal search for the defect's structures."]}}